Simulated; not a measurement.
{"material": "amorphous Zr₃₆Hf₃₃Si₃₁ oxide", "family": "amorphous high-κ oxides", "design": {"base": "Zr", "second": "Hf", "second_percent": 33, "third": "Si", "third_percent": 31, "fourth": null, "fourth_percent": 0, "nitrogen": 0}, "nominal_atomic_percent": {"Hf": 11.0, "O": 66.67, "Si": 10.33, "Zr": 12.0}, "method": "One cell of this glass, which learned potentials quenched from the melt and DFT then relaxed. One cell's values scatter about the glass's. Springs kept the hot anions from pairing. So fast a quench leaves more disorder than a real glass has, and the composition may really crystallise or unmix. VASP then calculated the cells in r²SCAN+rVV10 at one k-point, without spin. A cell counts as relaxed if no force is over 0.15 eV/Å. A learned potential proposes how the ions follow a strain or a field, and directions in which it slides are pinned. That can leave one cell's modulus a fifth too high. The moduli are Voigt's averages, an upper bound. Neighbours are counted within 1.32 times the cation's usual distance to its three nearest anions, and their means are over the cations. The mean bond length averages each kind of bond's median. The formation energy is from the elements' crystals and molecules, whose runs had their own cutoff and k-meshes, with no correction. The electrons' responses are plain r²SCAN's. The spectrum is of independent electrons on a finer mesh, with the empty bands raised by HSE06's shift. Tauc's line is fitted where α is 30,000 to 200,000 per cm, and no gap is given where it ends well below the cells' lowest transitions. The index is at 633 nm, from ε∞ in a finite field, with that spectrum's dispersion.", "check_against_measurements": {"summary": "Against measurements on dense films and bulk glasses of oxides and oxynitrides, this method's mean error, and its root-mean-square error in a change, were: density 1% low and 5% (45 cases); Young's modulus 18% low and 21% (29 cases); index 1% high and 3% (34 cases); dielectric constant κ 3% low and 37% (76 cases); Tauc gap 13% low and 23% (31 cases, and 1 with no value). Over amorphous materials of all sorts, they were 1% high and 2% for 50 bond lengths, and 1% high and 13% for 53 coordination numbers. No formation energy or thermal conductivity was compared.", "properties": {"density": {"bar": "met", "least_change_taken_as_resolved": "12%"}, "Young's modulus": {"bar": "missed, with an error in a change of 21% (23% among films), against a bar of 11% and 64% for predicting no change", "least_change_taken_as_resolved": "26%"}, "refractive index": {"bar": "missed, with an error in a change of 4.1% among films, against a bar of 3.5% and 19% for predicting no change", "least_change_taken_as_resolved": "7%"}, "dielectric constant κ": {"bar": "missed, with an error in a change of 37% (45% among films), against a bar of 15% and 90% for predicting no change", "least_change_taken_as_resolved": "57%"}, "Tauc gap": {"bar": "missed, with an error in a change of 23%, against a bar of 9% and 39% for predicting no change", "least_change_taken_as_resolved": "26%"}, "mean bond length": {"bar": "missed, with an error in a change of 2.7% among films, against a bar of 2% and 22% for predicting no change", "least_change_taken_as_resolved": "4%"}, "mean coordination number": {"bar": "missed, with an error in a change of 13% (15% among films), against a bar of 10% and 69% for predicting no change", "least_change_taken_as_resolved": "17%"}}}, "known_limit": "In the comparison with measurements, five of nine films with much La or Zr had a calculated κ of 1.6 to 1.8 times the measured one, though two of LaLuO₃ had a third too little. So a rise in κ that comes from adding either may not be real.", "atoms_in_the_cell": {"Hf": 11, "O": 66, "Si": 10, "Zr": 12}, "density_g_per_cm3": 5.711, "youngs_modulus_gpa": 96.163, "mean_coordination": 5.333, "mean_bond_length_angstrom": 1.992, "formation_energy_ev_per_atom": -3.437, "static_dielectric_constant": 14.559, "refractive_index": 1.935, "tauc_gap_ev": 5.665, "bulk_modulus_gpa": 54.463, "shear_modulus_gpa": 39.877, "electronic_dielectric_constant": 3.644, "hse06_gap_between_levels_at_gamma_ev": 5.444, "failures": [], "structure_from_the_learned_potential": {"cubic_cell_side_angstrom": 10.872, "positions_angstrom": {"Hf": [[3.772, 7.076, 0.972], [2.379, 6.028, 6.994], [9.983, 10.845, 6.971], [1.971, 9.446, 6.182], [7.604, 3.932, 10.701], [1.349, 6.176, 3.937], [2.72, 2.007, 7.336], [8.504, 6.66, 3.729], [5.096, 7.747, 8.181], [5.698, 9.111, 2.785], [8.181, 10.594, 3.779]], "O": [[7.684, 8.69, 3.429], [7.279, 5.876, 10.447], [6.252, 6.048, 7.899], [1.206, 1.162, 3.064], [4.455, 6.617, 6.368], [0.067, 0.597, 0.791], [8.852, 7.299, 6.821], [1.99, 7.635, 0.263], [4.082, 3.414, 6.568], [9.559, 4.473, 0.415], [1.745, 3.189, 0.775], [0.56, 0.166, 5.427], [4.306, 7.853, 10.046], [3.427, 5.029, 0.725], [6.912, 3.629, 1.642], [2.323, 2.09, 5.26], [5.709, 1.279, 0.655], [5.733, 7.249, 1.616], [1.847, 7.461, 5.537], [8.626, 2.078, 10.526], [8.675, 10.454, 5.67], [8.765, 4.595, 8.633], [6.89, 8.1, 9.213], [3.394, 10.644, 10.209], [7.864, 0.897, 1.999], [4.945, 8.062, 4.272], [2.224, 4.965, 5.357], [8.687, 6.899, 1.706], [0.457, 9.398, 9.714], [6.66, 0.97, 6.381], [8.881, 9.529, 0.242], [3.582, 5.407, 8.604], [5.978, 3.291, 9.517], [2.741, 9.722, 4.363], [3.271, 2.586, 9.248], [9.107, 10.091, 8.625], [4.038, 2.887, 2.393], [4.646, 5.351, 4.115], [10.316, 7.079, 4.698], [9.47, 7.529, 9.844], [0.352, 2.97, 9.578], [6.091, 0.053, 3.531], [10.683, 2.704, 4.817], [9.019, 4.721, 4.096], [1.64, 3.893, 7.653], [3.846, 9.18, 1.896], [4.48, 0.984, 7.699], [1.958, 0.136, 7.523], [6.404, 0.329, 9.078], [5.514, 9.463, 7.225], [9.976, 10.454, 3.079], [2.846, 8.248, 7.828], [6.88, 6.424, 4.821], [6.457, 9.6, 0.889], [0.066, 8.859, 6.738], [9.963, 1.936, 7.313], [6.831, 3.593, 6.604], [0.754, 5.617, 9.848], [2.216, 4.407, 3.081], [2.607, 7.344, 2.903], [5.559, 2.577, 4.49], [1.295, 9.534, 2.147], [8.059, 2.223, 4.477], [0.26, 6.1, 7.116], [9.778, 2.739, 2.45], [0.262, 6.022, 2.302]], "Si": [[0.936, 1.52, 4.612], [5.87, 0.128, 7.516], [9.759, 9.182, 9.782], [10.386, 7.347, 6.346], [6.774, 2.383, 5.578], [5.268, 6.628, 4.902], [2.601, 9.01, 2.928], [0.387, 10.863, 2.237], [2.878, 3.828, 1.736], [9.378, 3.177, 3.92]], "Zr": [[6.145, 2.037, 2.482], [4.626, 1.218, 9.869], [5.371, 4.249, 7.898], [8.108, 6.517, 8.496], [7.601, 0.289, 0.107], [2.389, 9.013, 9.748], [10.432, 3.713, 7.946], [10.46, 2.518, 0.586], [7.315, 7.79, 0.399], [10.432, 6.227, 0.529], [2.139, 4.266, 9.787], [3.705, 3.68, 4.501]]}}, "structure_relaxed_by_dft": {"cubic_cell_side_angstrom": 10.851, "positions_angstrom": {"Hf": [[3.772, 7.053, 1.0], [2.37, 6.015, 6.993], [10.038, 0.01, 6.996], [1.97, 9.418, 6.169], [7.6, 3.927, 10.678], [1.335, 6.149, 3.938], [2.679, 2.007, 7.332], [8.476, 6.655, 3.716], [5.066, 7.713, 8.177], [5.695, 9.112, 2.794], [8.178, 10.592, 3.813]], "O": [[7.672, 8.678, 3.45], [7.247, 5.866, 10.424], [6.231, 6.034, 7.877], [1.236, 1.151, 3.03], [4.428, 6.591, 6.353], [0.063, 0.58, 0.765], [8.805, 7.308, 6.784], [1.971, 7.58, 0.276], [4.073, 3.398, 6.563], [9.558, 4.476, 0.396], [1.744, 3.168, 0.769], [0.572, 0.14, 5.385], [4.289, 7.831, 10.051], [3.414, 5.012, 0.735], [6.919, 3.629, 1.647], [2.323, 2.074, 5.256], [5.698, 1.274, 0.649], [5.726, 7.229, 1.641], [1.83, 7.448, 5.525], [8.606, 2.075, 10.5], [8.716, 10.48, 5.695], [8.739, 4.598, 8.631], [6.861, 8.09, 9.196], [3.373, 10.628, 10.207], [7.848, 0.894, 1.998], [4.932, 8.053, 4.271], [2.223, 4.951, 5.355], [8.684, 6.887, 1.699], [0.457, 9.364, 9.702], [6.624, 0.957, 6.351], [8.864, 9.502, 0.266], [3.598, 5.425, 8.598], [5.97, 3.272, 9.511], [2.747, 9.706, 4.352], [3.281, 2.6, 9.217], [9.097, 10.122, 8.635], [4.03, 2.869, 2.394], [4.618, 5.345, 4.08], [10.288, 7.084, 4.671], [9.44, 7.523, 9.806], [0.383, 2.965, 9.542], [6.092, 0.07, 3.546], [10.679, 2.685, 4.781], [9.023, 4.717, 4.084], [1.667, 3.928, 7.643], [3.838, 9.143, 1.889], [4.421, 0.942, 7.664], [1.85, 0.152, 7.523], [6.371, 0.318, 9.046], [5.485, 9.419, 7.189], [9.962, 10.451, 3.084], [2.841, 8.237, 7.82], [6.856, 6.395, 4.814], [6.438, 9.58, 0.898], [0.071, 8.837, 6.739], [10.002, 1.98, 7.286], [6.832, 3.583, 6.611], [0.743, 5.603, 9.768], [2.194, 4.38, 3.083], [2.6, 7.316, 2.912], [5.559, 2.59, 4.479], [1.284, 9.492, 2.139], [8.055, 2.217, 4.471], [0.23, 6.071, 7.069], [9.759, 2.727, 2.422], [0.286, 6.007, 2.278]], "Si": [[0.948, 1.498, 4.581], [5.832, 0.111, 7.485], [9.734, 9.174, 9.773], [10.345, 7.344, 6.32], [6.766, 2.383, 5.57], [5.242, 6.608, 4.887], [2.593, 8.982, 2.925], [0.387, 10.836, 2.217], [2.866, 3.803, 1.741], [9.37, 3.168, 3.896]], "Zr": [[6.135, 2.033, 2.476], [4.613, 1.216, 9.852], [5.354, 4.23, 7.895], [8.081, 6.512, 8.465], [7.589, 0.287, 0.106], [2.385, 8.981, 9.751], [10.429, 3.772, 7.93], [10.45, 2.511, 0.559], [7.293, 7.769, 0.401], [10.442, 6.237, 0.509], [2.153, 4.267, 9.781], [3.695, 3.662, 4.501]]}}, "run_times": ["melt and quench on the learned potential PET-MAD-S 1.6 (with VASP's single points, to correct its pressure), 6 runs (99 to 102 atoms): 3,791 to 6,526 s each on 4 vCPUs (AMD EPYC, Intel Xeon).", "r²SCAN+rVV10 relaxation in VASP, 6 runs (99 to 102 atoms): 240 to 893 s each on 16 vCPUs (AMD EPYC, Intel Xeon).", "r²SCAN response to a field in VASP, 4 runs (99 to 102 atoms): 784 to 2,033 s each on 16 vCPUs (AMD EPYC, Intel Xeon).", "r²SCAN+rVV10 force constants in VASP, 4 runs (99 to 102 atoms): 575 to 862 s each on 16 vCPUs (AMD EPYC, Intel Xeon).", "r²SCAN+rVV10 elastic constants in VASP, 6 runs (99 to 102 atoms): 656 to 1,314 s each on 16 vCPUs (AMD EPYC, Intel Xeon).", "HSE06 levels in VASP, 4 runs (99 to 102 atoms): 119 to 257 s each on 16 vCPUs (AMD EPYC, Intel Xeon).", "r²SCAN optical spectrum in VASP, 4 runs (99 to 102 atoms): 564 to 1,007 s each on 16 vCPUs (AMD EPYC, Intel Xeon)."]}